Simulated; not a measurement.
{"formula": "YCo4Sn4Ge2", "space_group": "I-42m", "property": "relaxed structure and formation energy", "method": {"name": "r²SCAN", "program": "dft", "known_error": "On magnetic metals in our tests, it missed measured formation enthalpies by 0.08 eV per atom and volumes by 2% on average. Its competing phases and elements may have used any of our builds. Put on one zero, their energies agreed within 0.13 meV per atom in nine of ten, but about one magnetic run in fifty ended in another state."}, "notes": ["A learned potential took the relaxation's first steps, and DFT finished it. No distortion of lower symmetry was looked for, except any that an order of spins or orbitals brings, so the crystal may be unstable against one.", "The values with spin–orbit coupling rest on a further run, with no atom moved and the spins started along c. All the others leave it out.", "The hull is built from a list of measured and predicted phases of these elements, in the same method. Most of those were relaxed by a learned potential and then loosely by DFT, which in a few left the potential's cell as it was.", "In our tests the cohesive energies of 22 transition metals missed by 0.4 eV per atom on average, and a compound carries its elements' errors in proportion.", "The states at the Fermi level are averaged over about 0.1 eV.", "Our list of phases has no other structure of this formula, so none was compared.", "r²SCAN puts the magnetic metals Cr, Fe and Co too low in energy beside many of their compounds, so one that has been made can seem unstable, most of all where that element is among its competing phases. In our tests, the formation energies of CoSb, Co₂P, Zr₂Co, HfCo₂, FeGe, FeSi and Cr₃Si lay about 0.1 to 0.2 eV per atom above measured ones, but those of Pt's alloys with Cr or Fe (CrPt₃, FePt, FePt₃ and Fe₃Pt) lay about as far below. r²SCAN puts grey tin, the reference for Sn, about 0.1 eV per atom too far below white tin, the metal (against the real difference in Mehl et al., arXiv:2010.07168). So a metal's formation energy can be about 0.1 eV too high for each Sn atom, as our fit to measured intermetallics also finds, with a wide scatter. That changes its energy above the hull only where elemental Sn is a competing phase."], "caution": "Some of these results are doubtful; see the notes after them.", "structure": {"cell": {"a": 6.352, "c": 9.475}, "sites": [["Y", "2a", 0, 0, 0], ["Co", "8i", 0.1805, 0.1805, 0.4307], ["Sn", "8i", 0.1771, 0.1771, 0.7055], ["Ge", "4c", 0, 0.5, 0]], "relaxed_in": "r²SCAN", "before_relaxation": {"source": "a calculated one from the Open Quantum Materials Database", "space_group": "I-42m", "cell": {"a": 6.393, "c": 9.581}, "sites": [["Y", "2a", 0, 0, 0], ["Co", "8i", 0.1797, 0.1797, 0.4313], ["Sn", "8i", 0.1773, 0.1773, 0.7067], ["Ge", "4c", 0, 0.5, 0]]}}, "values": {"formation_energy_eV_per_atom": -0.163, "energy_above_hull_meV_per_atom": 90, "cohesive_energy_eV_per_atom": 4.15, "band_gap_eV": 0.0, "states_at_fermi_level_per_eV_per_atom": 0.41, "unenhanced_sommerfeld_coefficient_mJ_per_K2_per_mol_of_atoms": 0.98, "density_g_per_cm3": 8.21, "volume_Å3_per_atom": 17.38, "magnetic_order": "ferromagnetic", "kind_of_order_is_decided_in_this_method": true, "net_moment_μB_per_formula_unit": 1.37, "formation_energy_with_spin_orbit_eV_per_atom": -0.163, "band_gap_with_spin_orbit_eV": 0.0, "states_at_fermi_level_with_spin_orbit_per_eV_per_atom": 0.41, "dimensions_of_bonding": 3, "is_polar": false, "nearest_neighbours_Å": {"Co–Ge": 2.42, "Co–Sn": 2.49, "Y–Co": 2.94}, "neighbours": {"Y": "4 Co at 2.94 Å, 4 Ge at 3.18 Å and 8 Sn (4 at 3.21 and 4 at 3.49 Å)", "Co": "2 Ge at 2.42 Å, 4 Sn (1 at 2.49, 1 at 2.60 and 2 at 2.61 Å), 2 Co at 2.64 Å and 1 Y at 2.94 Å", "Sn": "4 Co (1 at 2.49, 1 at 2.60 and 2 at 2.61 Å), 2 Ge at 3.04 Å, 5 Sn (1 at 3.18 and 4 at 3.41 Å) and 2 Y at 3.21 and 3.49 Å", "Ge": "4 Co at 2.42 Å, 4 Sn at 3.04 Å and 2 Y at 3.18 Å"}, "lowest_mixture_of_other_formulas": [{"formula": "YCo2Ge2", "space_group": "I4/mmm", "share_of_atoms": 0.455, "formation_energy_eV_per_atom": -0.557, "structure_is_from": "the Materials Project"}, {"formula": "Sn", "share_of_atoms": 0.364}, {"formula": "Co", "share_of_atoms": 0.182}], "energy_above_that_mixture_meV_per_atom": 90}, "notes_on_the_results": {"notes": ["The formation energy is relative to hcp Y (ferromagnetic in r²SCAN, unlike the real metal; the moments lower that metal by about 40 meV per Y atom), ferromagnetic fcc Co (lower in r²SCAN than its usual form), grey Sn and diamond Ge.", "DFT often gives a metal weak moments that the real one lacks, so this one's may not be real."]}, "run_times": {"relaxation_and_ground_state": ["The learned potential PET-OMat, first guess at the structure, which DFT may not use (11 atoms): 24 s on 4 vCPUs (AMD EPYC).", "r²SCAN single point, 3 runs (11 atoms): from 18 s (6×6×6 k-mesh, light settings) to 26 s (6×6×6 k-mesh, spin-polarised, light settings) on 4 vCPUs (AMD EPYC), summing to 64 s.", "r²SCAN single point, 5 runs (spin-polarised): from 24 s to 54 s (both of those: 22 atoms, 108 k-points, light settings) on 16 vCPUs (AMD EPYC), summing to 2.9 min.", "r²SCAN relaxation (11 atoms, 200 k-points, spin-polarised, 6 steps): 24 s on 16 vCPUs (AMD EPYC).", "r²SCAN single point (11 atoms, 6×6×6 k-mesh, spin-polarised, light settings): 3.8 min on 4 vCPUs (AMD EPYC).", "r²SCAN single point, 3 runs (spin-polarised, light settings): from 90 s (11 atoms, 6×6×6 k-mesh) to 4.8 min (22 atoms, 108 k-points) on 16 vCPUs (AMD EPYC), summing to 8.2 min.", "r²SCAN single point with band energies (11 atoms, 8×8×8 k-mesh, bands at 114 k-points, spin-polarised): 34 s on 16 vCPUs (AMD EPYC).", "r²SCAN single point with density of states (11 atoms, 5×5×5 k-mesh, 10×10×10 k-mesh for the density of states, spin-polarised): 16 s on 16 vCPUs (AMD EPYC).", "r²SCAN+SOC single point with density of states (11 atoms, 5×5×5 k-mesh, 10×10×10 k-mesh for the density of states): 53 s on 16 vCPUs (AMD EPYC).", "Together these used 3.9 vCPU-hours."]}}